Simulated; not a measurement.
{"material": "Cu₆Sn₅ with Al on 3 of 10 Sn sites", "family": "alloyed compounds of solder joints and wire bonds", "design": {"compound": "Cu6Sn5", "pad_additive": "none", "pad_percent": 10, "solder_additive": "Al", "solder_percent": 30}, "formula": "Cu12Sn7Al3", "started_from": "a measured structure of the plain compound (Larsson et al., Acta Crystallographica B, 1994; Crystallography Open Database 2101211)", "space_group_of_that_start": "C2/c", "method": "r²SCAN, at 0 K, with the cell and atoms relaxed and without spin–orbit coupling", "check_against_measurements": {"summary": "For plain compounds the change of volume passed its check against diffraction, where differences between two missed by 1.6 percentage points (root mean square, 106 crystals), or 2.1 for those of Fe and Co (19). So did an additive's effect on it in alloys without Fe or Co, missing by 0.8 in 10 series. The heat was compared with calorimetry on 52 crystals, and on 11 additions, whose effects it missed by 3.7 kJ for each mole of atoms, against a bar of 2.5, and the energy above rivals is unchecked.", "properties": {"change of volume": {"bar": "missed, with an error in an additive's effect of 1.01 percentage points in alloys with Fe or Co, the only ones that missed, against a bar of 1 and 1.7 for predicting no change", "least_change_taken_as_resolved": "2.2 percentage points"}, "heat of reaction": {"bar": "missed, with an error in a change of 11 kJ for each mole of atoms, against a bar of 8 and 27 for predicting no change", "least_change_taken_as_resolved": "11.1 kJ/mol of atoms"}}}, "warnings": "The compound is in the lowest of the ordered structures that were tried, which isn't always the one that is known, and it may form only when hot or under pressure. Most measured compounds of Cu, Ni, Fe and Co give out more heat than is calculated, so a positive heat needn't mean that one doesn't form. The rivals are the elements and a list of binary compounds, calculated in the same way, with no solid solutions or ternary compounds. Phonons aren't tested.", "volume_change_on_forming_from_the_solid_elements_percent": -3.68, "heat_of_formation_kJ_per_mole_of_atoms": -6.53, "energy_above_its_rivals_kJ_per_mole_of_atoms": 5.68, "rivals_lowest_mixture_by_shares_of_the_atoms": {"Sn": 0.08, "Cu9Al4": 0.443, "CuSn": 0.477}, "largest_move_of_an_atom_on_relaxing_angstrom": 0.14, "largest_strain_of_the_cells_shape_percent": 0.5, "passes_the_test_of_stability": true, "test_of_stability": "On relaxing, no atom moves by over 0.6 Å and the cell's shape strains by at most 12%. The crystal also lies at most 5 kJ for each mole of atoms above its rivals, or, if the compound without additives already lies above its own rivals, at most 5 kJ more than that.", "volume_cubic_angstrom_per_atom": 16.548, "density_g_per_cm3": 7.638, "structure_before_relaxing": {"cell_angstrom": [[5.3936, -3.5618, 0.0], [5.3936, 3.5618, 0.0], [-1.4732, 0.0, 9.5056]], "symbols": ["Cu", "Cu", "Cu", "Cu", "Cu", "Cu", "Cu", "Cu", "Cu", "Cu", "Cu", "Cu", "Al", "Sn", "Al", "Sn", "Al", "Sn", "Sn", "Sn", "Sn", "Sn"], "fractional_positions": [[0.0, 0.0, 0.75], [0.0, 0.0, 0.25], [0.8333, 0.1667, 0.0], [0.1667, 0.8333, 0.5], [0.6138, 0.5862, 0.95], [0.3862, 0.4138, 0.55], [0.4138, 0.3862, 0.05], [0.5862, 0.6138, 0.45], [0.189, 0.2028, 0.6417], [0.811, 0.7972, 0.8583], [0.7972, 0.811, 0.3583], [0.2028, 0.189, 0.1417], [0.1943, 0.8057, 0.0], [0.8057, 0.1943, 0.5], [0.7611, 0.4555, 0.2166], [0.2389, 0.5445, 0.2834], [0.5445, 0.2389, 0.7834], [0.4555, 0.7611, 0.7166], [0.0449, 0.3783, 0.8942], [0.9551, 0.6217, 0.6058], [0.6217, 0.9551, 0.1058], [0.3783, 0.0449, 0.3942]]}, "structure_after_relaxing": {"cell_angstrom": [[5.3993, -3.5473, -0.0205], [5.3993, 3.5473, -0.0205], [-1.5115, -0.0, 9.5098]], "symbols": ["Cu", "Cu", "Cu", "Cu", "Cu", "Cu", "Cu", "Cu", "Cu", "Cu", "Cu", "Cu", "Al", "Sn", "Al", "Sn", "Al", "Sn", "Sn", "Sn", "Sn", "Sn"], "fractional_positions": [[-0.00889, 0.01136, 0.75431], [-0.01136, 0.00889, 0.24569], [0.84012, 0.15988, -0.0], [0.16572, 0.83428, 0.5], [0.61859, 0.57544, 0.95473], [0.38647, 0.42005, 0.56008], [0.42456, 0.38141, 0.04527], [0.57995, 0.61353, 0.43992], [0.20749, 0.19282, 0.64887], [0.8112, 0.80949, 0.85955], [0.80718, 0.79251, 0.35113], [0.19051, 0.1888, 0.14045], [0.19529, 0.80471, -0.0], [0.80389, 0.19611, 0.5], [0.76884, 0.44342, 0.21207], [0.22864, 0.55867, 0.27239], [0.55658, 0.23116, 0.78793], [0.44133, 0.77136, 0.72761], [0.05884, 0.37811, 0.89608], [0.94205, 0.62888, 0.60692], [0.62189, 0.94116, 0.10392], [0.37112, 0.05795, 0.39308]]}, "additives_sites": "One ordered arrangement, the lowest that the learned potential PET-MAD found on relaxing candidates. It also gave the starting volume.", "unused_percentage": "Where the design's additive is \"none\", nothing is added, and the percentage beside it has no effect.", "run_times": ["search of arrangements with the learned potential PET-MAD (22 atoms): 46 s on 16 vCPUs (AMD EPYC).", "r²SCAN relaxation of the cell, 2 runs (22 atoms): 355 to 729 s each on 16 vCPUs (AMD EPYC, Intel Xeon).", "r²SCAN bands in the DFT code (22 atoms): 85 s on 16 vCPUs (AMD EPYC)."]}